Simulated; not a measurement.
{"formula": "Mn5Al8", "space_group": "R3m", "property": "lattice thermal conductivity", "of": {"temperature_K": 300}, "method": {"name": "the phonons' Boltzmann equation with three-phonon, four-phonon and isotope scattering but none by electrons or spins, and wave-like tunnelling between branches, on forces from r²SCAN", "program": "The DFT code, phono3py 4.13 and FourPhonon 1.3, with our own scripts for the force constants", "known_error": "In our test on six metals, against the lattice's part in published calculations that have the electrons' scattering, three came within 15% and three were about 2 to 4 times too high, and four carbides and nitrides that we checked for their high values were 4 to 9 times too high."}, "notes": ["The conductivity is a mean over directions, for the perfect lattice as it is at 0 K, whether or not that survives to this temperature.", "The force constants were fitted to the forces in 54 randomly displaced supercells, without the long-range forces of Born charges, which need a gap.", "In r²SCAN the crystal has no gap, or one of under 0.1 eV. Heat that electrons carry, which is most of a good metal's, is left out, and so is their scattering of phonons. In our test, InAs, InSb and black phosphorus, whose calculated gaps are under 0.1 eV, came within 13% of their measured conductivities. Cu, TiC and θ-TaN came within 15% of the lattice's part in published calculations that have that scattering, but W was 4 times as high. Al was about 2 to 3.5 times as high as published even without it. TiN, HfN, TaC and NbC, which were checked for their high values, were 4 to 9 times as high as published lattice parts.", "The strongest bonds set the cubic forces' share, which says little of a loosely held atom.", "The carriers' medians are weighted by the heat that each mode carries, and that of the free path needn't be the product of the other two. These medians follow whichever modes still carry the heat, so more scattering can raise them.", "Branches are counted from the lowest at each wavevector.", "The phonons' mesh has 189 wavevectors, and a listed mode's share of the heat is that of all its equivalent wavevectors together. The modes nearest Γ also stand for the longer waves that the mesh misses, so their shares, and those of the lowest frequencies, depend on the mesh.", "Tunnelling between branches is in the conductivity, and is left out of the shares of the heat and of the medians. Tunnelling isn't calculated again for any figure in grains, with one isotope or without four-phonon scattering.", "The grains' walls are taken to scatter every phonon.", "The heat capacity and the diffusivity too are the vibrations' alone.", "The supercells' electrons are smeared by 0.2 eV, which weakens any anomaly that comes from the Fermi surface.", "Wavevectors q are in the reciprocal axes of the conventional cell.", "The remaining notes are on the crystal's structure and ground state.", "A real form can lie above another if it is made at high pressure or temperature. DFT can also misrank two forms, as r²SCAN puts rutile above anatase, and hcp Co above bcc.", "r²SCAN can give a metal moments that are too large, or that the real one lacks, and can choose the wrong order.", "r²SCAN's large moments on Mn made several metals' volumes over 5% too large in our tests."], "caution": "Some of these results are doubtful; see the notes after them.", "values": {"conductivity_W_per_m_K": 2.6, "conductivity_by_axis_W_per_m_K": {"a": 2.6, "b": 2.6, "c": 2.6}, "isotopically_pure_conductivity_W_per_m_K": 2.6, "conductivity_in_100_nm_grains_W_per_m_K": 2.0, "lattice_thermal_diffusivity_mm2_per_s": 1.0, "isochoric_heat_capacity_MJ_per_m3_K": 2.55, "heat_carriers": {"median_free_path_nm": 36, "median_speed_km_per_s": 3.7, "median_lifetime_ps": 8.5, "percent_of_heat_capacity_that_carries_half_the_heat": 0.33}, "frequency_below_which_heat_is_carried_cm-1": {"50%": 62, "90%": 148}, "percent_of_heat_by_frequency_cm-1": {"0 to 25": 6, "25 to 50": 34, "50 to 75": 37, "75 to 100": 5, "100 to 125": 4, "125 to 150": 4, "150 to 175": 3, "175 to 200": 2, "200 to 225": 1, "over 225": 4}, "percent_of_heat_by_branch": {"1": 24, "2": 27, "3": 29, "4": 1, "5": 4, "6": 1, "7 to 78": 15}, "modes_that_carry_the_most_heat": [{"branch": 3, "at": "q = (1/3, 0, 0)", "equivalent_wavevectors": 6, "frequency_cm-1": 62, "speed_km_per_s": 5.9, "lifetime_ps": 9.5, "percent_of_heat": 11.1}, {"branch": 3, "at": "q = (0, 1/3, 1/7)", "equivalent_wavevectors": 6, "frequency_cm-1": 74, "speed_km_per_s": 5.8, "lifetime_ps": 8.2, "percent_of_heat": 7.6}, {"branch": 1, "at": "q = (1/3, 0, 0)", "equivalent_wavevectors": 6, "frequency_cm-1": 39, "speed_km_per_s": 3.7, "lifetime_ps": 15, "percent_of_heat": 7.2}, {"branch": 2, "at": "q = (1/3, 0, 0)", "equivalent_wavevectors": 6, "frequency_cm-1": 40, "speed_km_per_s": 3.8, "lifetime_ps": 12, "percent_of_heat": 6.1}, {"branch": 3, "at": "q = (0, 0, 1/7)", "equivalent_wavevectors": 2, "frequency_cm-1": 38, "speed_km_per_s": 6.2, "lifetime_ps": 23, "percent_of_heat": 5.8}, {"branch": 2, "at": "q = (1/3, 0, 1/7)", "equivalent_wavevectors": 6, "frequency_cm-1": 46, "speed_km_per_s": 3.7, "lifetime_ps": 11, "percent_of_heat": 4.3}, {"branch": 1, "at": "q = (1/3, 0, 1/7)", "equivalent_wavevectors": 6, "frequency_cm-1": 45, "speed_km_per_s": 3.6, "lifetime_ps": 9.9, "percent_of_heat": 3.7}, {"branch": 2, "at": "q = (0, 0, 1/7)", "equivalent_wavevectors": 2, "frequency_cm-1": 23, "speed_km_per_s": 3.7, "lifetime_ps": 34, "percent_of_heat": 3.0}], "heat_capacity_weighted_anharmonic_linewidth_percent_of_frequency": 1.9, "cubic_forces_at_classical_thermal_displacements_percent_of_harmonic": 16, "four_phonon_percent_of_heat_carrying_phonons_scattering": 7, "tunnelling_percent_of_conductivity": 20}, "structure": {"cell": {"a": 12.85, "c": 7.892}, "sites": [["Mn", "3a", 0, 0, 0], ["Mn", "9b", 0.0783, 0.9217, 0.7699], ["Mn", "9b", 0.1162, 0.8838, 0.1015], ["Mn", "9b", 0.2153, 0.7847, 0.6253], ["Al", "3a", 0, 0, 0.5356], ["Al", "9b", 0.1175, 0.8825, 0.4487], ["Al", "9b", 0.2152, 0.7848, 0.2704], ["Al", "9b", 0.2612, 0.7388, 0.925], ["Al", "18c", 0.001, 0.3767, 0.5294]], "relaxed_in": "r²SCAN", "starting_structure": "a calculated one from the Materials Project"}, "ground_state": {"method": "r²SCAN", "program": "dft", "energy_above_hull_meV_per_atom": 107, "magnetic_order": "ferrimagnetic"}, "notes_on_the_results": {"notes": ["The forces are those of the ferrimagnetic state that was calculated, at 0 K. Its spins then have less symmetry than the crystal, so the fit averages the force constants over their domains, and misses the harmonic forces by 5.0%. Heat that the spins carry is left out, and so is their scattering of phonons. That scattering would lower the lattice's part, above all where the spins are disordered.", "The conductivity would be 7% higher without four-phonon scattering, and unchanged in the relaxation-time approximation.", "Our own correction for the longest sound waves, which phono3py's mesh samples poorly, gives 18% of the conductivity.", "A separate calculation of its harmonic spectrum, by frozen waves, found no imaginary mode at its own wavevectors.", "The remaining notes are on the crystal's structure and ground state.", "Another structure of this formula, one built by analogy with a form of Fe₅Al₈, in space group I-43m, lies 95 meV per atom below the crystal.", "A non-collinear magnetic order, of which none was calculated, is likely to be lower.", "In its magnetic order, a distortion strains the crystal by up to 0.8% and shifts atoms by up to 0.05 Å, which is averaged out in the structure that is given."]}, "run_times": {"this_property": ["Drawing of randomly displaced supercells: 2 s on 4 vCPUs (AMD EPYC).", "r²SCAN single point, 58 runs (spin-polarised): from 59 s (104 atoms, 2×2×2 k-mesh) to 5.6 min (130 atoms, 36 k-points) on 16 vCPUs, summing to 2.2 h.", "phono3py and FourPhonon, phonon Boltzmann transport with three-phonon scattering and randomly sampled four-phonon processes, after a fit of force constants to given forces (26 atoms, 189 three-phonon q-points): 4.7 min on 16 vCPUs (Intel Xeon).", "Together these used 36 vCPU-hours."]}}